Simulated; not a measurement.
{"formula": "C16H14Cu2I2N4S2", "space_group": "P2_1/c", "property": "point defect", "of": {"defect": "C vacancy", "site": ["C", "4e", 0.4553, 0.1243, 0.0389]}, "method": {"name": "r²SCAN+rVV10 supercell at one k-point, searched from several starting structures in PBEsol, corrected for its size, and set against HSE06's band edges", "program": "VASP 6.6.1, with our DFT code for the band edges and the permittivity, and pydefect 0.10.1 for the correction"}, "notes": ["Only the nearest neighbours are listed, so longer bonds may be left out.", "The remaining notes are on the crystal's structure and ground state.", "r²SCAN binds monovalent Cu in halides too weakly against divalent Cu and the metal, by 0.3 to 0.5 eV for each Cu atom in our tests against measurement. So it makes the real CuCl, CuBr and CuI unstable, and halides with less Cu too stable.", "r²SCAN+rVV10 puts Cu's and Ag's filled d levels too high, so such a compound's gap is typically 0.6 to 1.1 eV too narrow, and can close."], "caution": "Some of these results are doubtful; see the notes after them.", "structure": {"cell": {"a": 4.3, "b": 16.997, "c": 12.667, "beta": 93.12}, "sites": [["Cu", "4e", 0.2017, 0.0974, 0.4629], ["C", "4e", 0.089, 0.0221, 0.1027], ["C", "4e", 0.1124, 0.7487, 0.2578], ["C", "4e", 0.1209, 0.6312, 0.8515], ["C", "4e", 0.1231, 0.0387, 0.9157], ["C", "4e", 0.1413, 0.239, 0.5909], ["C", "4e", 0.2189, 0.6744, 0.7672], ["C", "4e", 0.2146, 0.0617, 0.0184], ["C", "4e", 0.4553, 0.1243, 0.0389], ["N", "4e", 0.0665, 0.1621, 0.578], ["N", "4e", 0.0639, 0.2159, 0.1706], ["H", "4e", 0.1717, 0.7115, 0.1922], ["H", "4e", 0.1549, 0.0402, 0.1829], ["H", "4e", 0.1889, 0.5704, 0.8641], ["H", "4e", 0.2213, 0.0677, 0.8489], ["H", "4e", 0.3681, 0.6486, 0.7105], ["H", "4e", 0.3359, 0.6108, 0.5029], ["H", "4e", 0.5222, 0.1293, 0.1228], ["S", "4e", 0.3595, 0.223, 0.9903], ["I", "4e", 0.335, 0.5538, 0.1326]], "relaxed_in": "r²SCAN+rVV10", "starting_structure": "a measured one from the Crystallography Open Database"}, "values": {"stable_charges": null, "transition_levels": null, "formation_energy_with_fermi_level_at_valence_band_top_eV": null, "formation_energy_with_fermi_level_in_mid_gap_eV": null}, "ground_state": {"method": "r²SCAN+rVV10", "program": "our DFT code", "energy_above_hull_meV_per_atom": 251, "magnetic_order": "none"}, "notes_on_the_results": {"notes": ["Charges from +2 to −2 were calculated, in a supercell of 160 atoms whose images lie 8.6 Å apart. There, at one mean-value k-point, away from Γ, VASP relaxed 16 defect structures with PBEsol, and then, with r²SCAN+rVV10, the best at each charge that the defect held. A relaxation stops, often at its first step in the second functional, once it is predicted to gain under 4 meV more in the first or 8 meV in the second, and that gain is counted. One that runs out of steps may have up to 50 meV left. The size correction (after Kumagai and Oba) uses a static permittivity of 4.1 to 4.8 by axis. Of two sites it is on the one that is lowest at a charge of 0, by 0.48 eV in PBEsol. Its other charges were started only there, and on another site its levels may differ. Of the eight sites that C has, only three were calculated.", "The band edges are HSE06's, by our DFT code, 2.5 eV apart. Aligned by the mean electrostatic potential, HSE06's valence-band top lies 0.67 eV below r²SCAN+rVV10's, and its conduction-band bottom 0.36 eV above r²SCAN+rVV10's, whose gap is 1.50 eV with the supercell's settings. These values leave out spin–orbit coupling, which narrows the ground state's gap by 0.03 eV. Unless it is said below, a deep level stays put while those edges move, so its depth changes by that edge's shift.", "The defect's levels aren't settled, since at a charge of +2, +1 and −2 a run didn't finish or didn't settle.", "The study goes on without counting those runs of the defect, so none of the numbers below is settled. That leaves no calculated state at a charge of +2, +1 and −2, though one there may be stable. It may lie far lower, so any formation energy below may be far too high, and any charge beyond those that were calculated is a guess. The states that are counted give no level in the gap.", "At a charge of 0, one H atom nearby moves 1.5 Å, into the empty site, and then has 1 S at 1.34 Å, while one other H atom moves 1.3 Å, and 4 atoms have between them formed 1 C–H bond of 1.08 Å and 1 H–S bond of 1.34 Å.", "Formation energy, not settled: 0.17 eV with the Fermi level in mid-gap (0.17 eV at the valence-band top and 0.17 eV at the conduction-band bottom), with a chemical potential, counted from the element at 0 K, of 0.00 eV for C, in equilibrium with elemental C, solid NH₃ from the Materials Project, solid CuS from our own calculations, solid Cu₃S₂ (structure by analogy) and solid (NH₄)₂S from OQMD. By these energies the crystal can't form from H₂, I₂ and N₂ at 1000 K and 1 bar (−0.71 eV for H, −1.06 eV for I and −1.03 eV for N), so, of the growths that its competing phases allow, the one that needs the least of those gases is taken, whether or not it is the best. These energies put the crystal 251 meV per atom above its competing phases of other formulas, so it is taken as level with them, which narrows the chemical potentials' range or fixes them.", "At a charge of +2, +1 and −2 at least one starting structure didn't settle, or rearranged the whole cell, and is left out. It didn't settle on every site, so a lower one may have been missed."], "on_the_method": {"known_error": "This sort of defect wasn't checked systematically, but donors' levels deeper than 0.1 eV were 0.4 eV from measured ones on average, and anion vacancies' 0.6 eV; formation energies were 0.5 eV off for Schottky and Frenkel pairs, nearly all in halides, and a like calculation of neutral oxygen vacancies was 0.8 eV off."}}, "run_times": {"this_property": ["Our DFT code, r²SCAN single point, 2 runs (80 atoms): 14 s (12 k-points) and 34 s (56 k-points) on 16 vCPUs (AMD EPYC).", "Our DFT code, r²SCAN single point with band energies, 3 runs (80 atoms): from 14 s (12 k-points, bands at 5 k-points) to 34 s (24 k-points, bands at 4 k-points) on 16 vCPUs, summing to 70 s.", "Our DFT code, HSE06 single point (80 atoms, 6 k-points): 2.7 min on 32 vCPUs (Intel Xeon).", "Our DFT code, r²SCAN DFPT Γ-point phonons, permittivity and Born charges with their ground state (80 atoms, 24 k-points, further k-points of its own for the field's response): 22 min on 16 vCPUs (Intel Xeon).", "pydefect, finite-size charge corrections, 8 runs: 2 to 3 s each on 4 vCPUs (AMD EPYC), summing to 23 s.", "Its runs, timed or not, include those on the perfect crystal, and any on an element, but not those behind its hull of competing phases."]}}